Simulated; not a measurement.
{"material": "amorphous SiO₂/largely crystalline HfO₂ with an oxide layer of 75% Ho and 25% Ce", "family": "dipole layers between amorphous silica and largely crystalline hafnia", "design": {"dopant": "Ho", "codopant": "Ce", "share": 25}, "added_cations_1e14_per_cm2": {"Ce": 1.81, "Ho": 5.44}, "method": "Learned potentials made this structure. NEP89 quenched the two films, and PET-MAD relaxed them, and then, with every mass set to 25 u, melted the middle of the stack at 5000 K, held it at 3200 K for 4.5 ps, cooled it to 1400 K in 9 ps and then to 100 K, and relaxed it. r²SCAN in our DFT code at 500 eV (PAW, Γ point, dipole correction) then relaxed it for up to 12 steps, towards 0.12 eV/Å. Atoms tagged 0 stayed where the potentials put them, and those tagged 2 moved as one body. The undoped stacks' and crystalline oxides' values were calculated beforehand in our DFT code, with the same PAW files. A threshold shift is the vacuum step of a blank, which is the same stack with a layer of HfO₂, less this stack's. The learned potential is poor for open 4f shells, so it melted Y in place of Ho, and only the DFT relaxation tells the two apart. There Ho is trivalent, with its 4f electrons held in the core, so their levels are left out of the gap.", "check_against_measurements": "This method missed its check: for six elements, differences between mean shifts were 0.32 V off, where 0.25 was allowed and predicting no change gives 0.44. That supports a large change's direction, and not its size. The other quantities are unchecked. No measured shift was compared for Ce. No measured shift was compared for Ho.", "limits": "There is no silicon channel, gate metal or fixed charge, and the layer was put at the interface by hand. The potentials have no explicit long-range electrostatics. PET-MAD's energies favour large dipoles more than r²SCAN's do, so it probably exaggerates differences between layers. The slab's free faces can set its gap. The melt's height is fixed by an assumed volume for each oxide, which the added thickness mostly repeats.", "note": "This is one small glass. Its step scatters from glass to glass by 0.6 to 1.2 V, depending on the layer, so only the mean of many is a prediction. A state's shares are as our DFT code divides it among the atoms, and another division would give other shares.", "caution": "Some of these results are doubtful; see the notes after them.", "zero_of_the_shifts": "The blank only adds HfO₂ to HfO₂, which should shift nothing, yet its vacuum step lies 0.26 ± 0.05 V from that of the stack with no layer, for an unknown cause. So the zero of these shifts is unsure by about that much, and those from the blank were mostly more negative than the measured ones.", "threshold_shift_of_all_cells_V": {"mean": -0.411, "standard_error": 0.067, "cells": 126, "mean_from_the_stack_with_no_layer": -0.133}, "r2SCAN": {"vacuum_step_hafnia_less_silica_eV": -0.819, "slab_gap_eV": 1.456, "highest_filled_state_shares": {"Si": 0.01, "O": 0.96, "Hf": 0.02, "Ce": 0.0, "Ho": 0.02}, "lowest_empty_state_shares": {"Si": 0.0, "O": 0.03, "Hf": 0.0, "Ce": 0.96, "Ho": 0.0}, "threshold_shift_V": -0.428, "largest_force_left_eV_per_angstrom": 0.587, "dopants": {"Ce": {"effective_coordination_number": 4.04, "oxygen_bond_angstrom": 2.126, "share_of_its_oxygens_on_Si": 0.33, "share_of_its_oxygens_on_Hf": 0.56}, "Ho": {"effective_coordination_number": 5.72, "oxygen_bond_angstrom": 2.247, "share_of_its_oxygens_on_Si": 0.46, "share_of_its_oxygens_on_Hf": 0.54}}, "Si_O_Si_bridges": 41, "oxygens_on_one_Si": 14, "O_O_bonds": 0}, "structure_from_the_learned_potentials": {"cell_angstrom": [10.5, 10.5, 29.0], "elements": "Si O O O O O O Si O Si O O Si O Si Si O O O O O O O Si O Si Si Si O Si O O Si O Si O O O Si Si O O O O O O Si Si O O O O O O Si Si O O O O O Si Si O O O O Si O Si O Si Hf O O Hf O O Hf Hf Hf O O Hf O O Hf O O O O O O Hf Hf O O Hf O O O O O O O O Hf O O Hf O O Hf Hf O O Hf O O O O O O Hf O Hf O O O Hf O O O Hf Hf Hf Hf O O O O O Hf Hf O O O O Ce Ho O O Ho Ho O Ho O O Ho O O O Ce Ho O", "tags": "111010101010111010011001010101100011111010010110000111001101001101000001211112221112221121212212111211121112221221221211222121111212212121212222111111111111111111111", "positions_angstrom": [[7.332, 3.767, 12.969], [2.316, 1.517, 11.96], [9.618, 7.19, 12.561], [4.388, 4.452, 5.984], [3.254, 9.78, 10.94], [7.135, 4.186, 5.917], [9.479, 0.667, 14.482], [8.097, 5.47, 6.293], [6.161, 4.048, 14.03], [2.338, 1.19, 5.729], [6.445, 1.348, 9.731], [5.652, 2.505, 7.362], [5.724, 6.338, 8.957], [9.388, 7.884, 9.026], [9.368, 5.642, 11.913], [0.326, 8.301, 8.354], [7.884, 5.186, 12.43], [5.387, 7.601, 7.962], [7.51, 8.94, 6.895], [6.726, 2.895, 11.711], [1.446, 4.754, 15.953], [2.685, 3.723, 7.696], [7.8, 0.941, 7.486], [9.826, 2.038, 13.663], [9.202, 10.196, 5.34], [6.485, 1.251, 11.38], [0.176, 9.542, 5.671], [1.27, 6.34, 15.705], [9.549, 5.746, 5.592], [0.94, 1.383, 11.072], [1.571, 7.897, 11.827], [5.148, 8.707, 5.7], [6.307, 1.23, 8.133], [0.181, 9.492, 7.285], [1.813, 9.092, 10.762], [4.805, 8.983, 16.157], [0.674, 10.269, 10.891], [4.638, 5.949, 10.045], [8.669, 6.392, 9.109], [5.132, 10.328, 5.956], [9.423, 5.644, 10.305], [1.743, 5.409, 5.756], [5.978, 4.854, 8.198], [10.226, 1.843, 12.061], [0.517, 6.892, 7.563], [3.598, 2.172, 9.355], [3.524, 0.374, 12.146], [0.481, 6.482, 5.989], [0.49, 7.967, 5.204], [2.345, 2.781, 5.271], [3.814, 0.568, 5.411], [4.916, 1.161, 11.823], [1.603, 8.488, 9.29], [10.498, 4.695, 12.415], [2.765, 4.144, 6.126], [6.256, 7.944, 6.631], [7.162, 6.719, 9.598], [3.13, 4.205, 11.692], [8.501, 5.274, 7.868], [3.479, 10.162, 13.545], [6.557, 0.323, 5.294], [7.849, 10.387, 6.224], [5.011, 4.569, 15.068], [0.382, 8.911, 14.017], [1.267, 0.123, 5.099], [1.067, 2.154, 9.613], [5.297, 0.058, 7.582], [2.272, 2.344, 8.442], [1.971, 1.234, 7.312], [5.749, 4.013, 6.808], [7.004, 6.656, 6.013], [0.644, 7.625, 13.12], [10.031, 2.234, 23.466], [1.138, 9.567, 17.398], [4.67, 0.457, 20.243], [3.122, 5.635, 19.612], [8.821, 2.394, 17.443], [3.633, 3.983, 23.892], [2.191, 7.481, 22.371], [4.782, 5.731, 23.459], [4.988, 2.355, 19.785], [1.025, 5.595, 18.657], [0.959, 2.554, 17.667], [10.029, 5.733, 23.474], [6.031, 5.732, 21.874], [6.073, 0.481, 23.84], [1.312, 2.283, 19.623], [2.193, 3.966, 20.351], [8.881, 7.484, 23.901], [5.161, 6.143, 15.38], [8.885, 0.49, 23.9], [1.921, 0.422, 20.215], [8.882, 3.982, 23.896], [4.78, 9.228, 23.464], [8.502, 9.477, 19.266], [0.781, 9.226, 21.889], [10.056, 3.457, 19.673], [6.665, 9.739, 16.406], [8.418, 2.873, 13.732], [0.824, 3.985, 23.839], [7.409, 7.613, 20.263], [1.966, 7.321, 20.278], [4.852, 4.433, 19.849], [3.309, 9.23, 22.077], [7.424, 3.972, 20.272], [10.233, 6.604, 16.192], [7.038, 2.774, 16.533], [8.56, 2.234, 22.077], [0.825, 0.483, 23.839], [7.446, 7.483, 22.367], [7.607, 0.522, 20.291], [3.633, 7.481, 23.891], [10.032, 9.232, 23.476], [6.48, 5.799, 19.688], [8.559, 9.235, 22.09], [3.305, 5.732, 22.075], [5.09, 9.101, 19.869], [0.788, 2.232, 21.883], [6.492, 2.27, 18.435], [8.604, 9.595, 17.273], [0.779, 5.736, 21.887], [3.312, 2.23, 22.082], [6.074, 3.988, 23.839], [8.452, 2.261, 19.496], [3.634, 0.479, 23.895], [4.373, 7.126, 17.002], [3.595, 4.025, 14.593], [8.759, 5.827, 18.633], [2.198, 1.072, 15.911], [7.447, 0.484, 22.372], [4.746, 6.989, 19.879], [8.558, 5.734, 22.086], [6.073, 7.478, 23.835], [10.293, 6.266, 19.925], [7.444, 3.984, 22.367], [1.585, 9.179, 19.253], [4.78, 2.231, 23.471], [10.128, 8.23, 19.517], [6.034, 2.238, 21.889], [6.687, 1.042, 15.694], [0.823, 7.484, 23.849], [6.034, 9.227, 21.882], [2.195, 3.981, 22.366], [2.196, 0.48, 22.368], [9.882, 0.646, 19.16], [5.231, 3.658, 16.425], [1.32, 6.431, 14.013], [2.453, 7.368, 16.108], [8.039, 6.643, 16.45], [8.696, 9.461, 13.436], [7.462, 0.214, 12.068], [0.467, 2.754, 14.498], [10.159, 4.31, 17.373], [2.881, 2.969, 16.599], [6.275, 6.572, 17.755], [10.464, 0.741, 16.733], [3.333, 2.344, 18.708], [3.516, 5.502, 17.718], [2.684, 9.613, 15.455], [8.081, 4.575, 16.155], [7.544, 8.524, 15.037], [3.498, 8.788, 18.605], [4.503, 3.77, 10.457], [1.754, 4.15, 13.439], [6.43, 9.421, 18.453]]}, "structure_after_r2SCAN": {"cell_angstrom": [10.5, 10.5, 29.0], "elements": "Si O O O O O O Si O Si O O Si O Si Si O O O O O O O Si O Si Si Si O Si O O Si O Si O O O Si Si O O O O O O Si Si O O O O O O Si Si O O O O O Si Si O O O O Si O Si O Si Hf O O Hf O O Hf Hf Hf O O Hf O O Hf O O O O O O Hf Hf O O Hf O O O O O O O O Hf O O Hf O O Hf Hf O O Hf O O O O O O Hf O Hf O O O Hf O O O Hf Hf Hf Hf O O O O O Hf Hf O O O O Ce Ho O O Ho Ho O Ho O O Ho O O O Ce Ho O", "tags": "111010101010111010011001010101100011111010010110000111001101001101000001211112221112221121212212111211121112221221221211222121111212212121212222111111111111111111111", "positions_angstrom": [[7.437, 3.862, 12.685], [2.316, 1.632, 12.022], [9.76, 7.182, 12.404], [4.388, 4.452, 5.984], [3.292, 9.945, 10.977], [7.135, 4.186, 5.917], [9.515, 0.82, 14.447], [8.097, 5.47, 6.293], [6.108, 4.299, 13.432], [2.338, 1.19, 5.729], [6.391, 1.256, 9.712], [5.652, 2.505, 7.362], [5.752, 6.338, 8.964], [9.38, 7.924, 9.014], [9.577, 5.66, 11.755], [0.326, 8.301, 8.354], [8.06, 5.21, 12.117], [5.387, 7.601, 7.962], [7.51, 8.94, 6.895], [6.906, 2.898, 11.489], [1.745, 5.101, 15.822], [2.685, 3.723, 7.696], [7.8, 0.941, 7.486], [9.811, 2.201, 13.656], [9.202, 10.196, 5.34], [6.482, 1.292, 11.337], [0.176, 9.542, 5.671], [1.645, 6.698, 15.522], [9.549, 5.746, 5.592], [0.962, 1.488, 11.1], [1.68, 7.976, 11.688], [5.148, 8.707, 5.7], [6.307, 1.23, 8.133], [0.181, 9.492, 7.285], [1.874, 9.233, 10.705], [5.132, 9.308, 16.177], [0.708, 10.378, 10.911], [4.684, 5.959, 10.076], [8.717, 6.401, 9.08], [5.132, 10.328, 5.956], [9.65, 5.661, 10.149], [1.743, 5.409, 5.756], [5.978, 4.854, 8.198], [10.236, 1.972, 12.076], [0.517, 6.892, 7.563], [3.608, 2.194, 9.349], [3.541, 0.502, 12.226], [0.481, 6.482, 5.989], [0.49, 7.967, 5.204], [2.345, 2.781, 5.271], [3.814, 0.568, 5.411], [4.93, 1.333, 11.878], [1.618, 8.628, 9.234], [10.644, 4.69, 12.347], [2.765, 4.144, 6.126], [6.256, 7.944, 6.631], [7.21, 6.69, 9.595], [3.024, 4.267, 11.682], [8.501, 5.274, 7.868], [3.512, 10.328, 13.646], [6.557, 0.323, 5.294], [7.849, 10.387, 6.224], [5.237, 4.848, 14.66], [0.342, 9.034, 13.776], [1.267, 0.123, 5.099], [1.083, 2.22, 9.625], [5.297, 0.058, 7.582], [2.272, 2.344, 8.442], [1.971, 1.234, 7.312], [5.749, 4.013, 6.808], [7.004, 6.656, 6.013], [0.731, 7.743, 12.959], [10.368, 2.901, 23.288], [1.32, 10.085, 17.19], [5.013, 1.202, 20.168], [3.461, 6.321, 19.355], [9.24, 2.896, 17.249], [3.97, 4.65, 23.714], [2.528, 8.149, 22.193], [5.119, 6.398, 23.281], [5.46, 3.052, 19.676], [1.385, 6.209, 18.466], [1.359, 3.108, 17.559], [10.366, 6.4, 23.296], [6.368, 6.399, 21.696], [6.41, 1.148, 23.662], [1.782, 2.982, 19.493], [2.539, 4.697, 20.189], [9.218, 8.152, 23.723], [5.442, 6.436, 14.869], [9.222, 1.157, 23.723], [2.177, 1.108, 20.078], [9.219, 4.649, 23.718], [5.117, 9.896, 23.286], [8.694, 9.944, 19.193], [1.118, 9.894, 21.711], [10.412, 4.021, 19.481], [6.952, 10.125, 16.362], [8.396, 3.066, 13.713], [1.161, 4.652, 23.661], [7.737, 8.179, 20.084], [2.31, 8.017, 20.073], [5.169, 5.116, 19.708], [3.646, 9.897, 21.899], [7.719, 4.554, 20.079], [10.676, 7.032, 16.122], [7.454, 3.273, 16.323], [8.897, 2.902, 21.899], [1.162, 1.15, 23.661], [7.783, 8.151, 22.189], [7.942, 1.167, 20.132], [3.97, 8.148, 23.713], [10.369, 9.9, 23.298], [6.794, 6.407, 19.49], [8.896, 9.903, 21.912], [3.642, 6.399, 21.898], [5.175, 9.845, 19.685], [1.125, 2.899, 21.705], [6.898, 2.941, 18.237], [8.772, 9.51, 17.198], [1.116, 6.403, 21.709], [3.649, 2.898, 21.904], [6.411, 4.655, 23.661], [8.825, 2.802, 19.29], [3.971, 1.147, 23.717], [4.834, 7.299, 16.5], [3.749, 4.365, 14.434], [9.116, 6.37, 18.5], [2.608, 1.635, 15.828], [7.784, 1.152, 22.195], [5.036, 7.677, 19.444], [8.895, 6.402, 21.908], [6.41, 8.145, 23.657], [10.658, 6.816, 19.779], [7.781, 4.652, 22.189], [1.666, 9.888, 19.142], [5.117, 2.899, 23.294], [10.371, 8.757, 19.464], [6.371, 2.905, 21.711], [7.011, 1.439, 15.729], [1.16, 8.151, 23.671], [6.371, 9.895, 21.704], [2.532, 4.648, 22.188], [2.533, 1.148, 22.19], [10.122, 1.012, 18.845], [5.63, 4.06, 16.037], [1.504, 6.613, 13.858], [2.831, 7.744, 15.844], [8.557, 7.256, 16.393], [8.807, 9.643, 13.294], [7.458, 0.27, 12.025], [0.395, 2.914, 14.598], [10.497, 4.828, 17.253], [3.3, 3.524, 16.556], [6.641, 6.961, 17.47], [10.906, 1.4, 16.49], [3.757, 3.014, 18.637], [3.87, 5.869, 17.474], [3.092, 10.099, 15.768], [8.462, 5.113, 15.988], [7.692, 8.82, 14.92], [3.591, 9.814, 18.5], [4.433, 3.817, 10.531], [1.797, 4.235, 13.528], [6.646, 10.12, 18.4]]}, "notes_on_the_results": {"known_limit": "Where our DFT code holds a lanthanide's 4f shell in the core, it uses pslibrary's PAW files with an added f projector. That projector was set by agreement with VASP, so a repeat in VASP isn't wholly independent. "}, "run_times": ["melt and quench of 2 cells with the learned potential PET-MAD, 64 runs (165 atoms): 2,097 to 5,542 s each on 4 vCPUs (AMD EPYC, Intel Xeon).", "r²SCAN relaxation in our DFT code, 128 runs (165 atoms): 341 to 6,477 s each on 16 vCPUs (AMD EPYC, Intel Xeon).", "HSE06 single point in our DFT code, 4 runs (165 atoms): 601 to 777 s each on 16 vCPUs (AMD EPYC)."]}